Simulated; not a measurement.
{"formula": "YRh2PtB", "space_group": "P4/mmm", "property": "electric field gradients and quadrupole couplings", "method": {"name": "r²SCAN", "program": "dft", "known_error": "In our tests on 74 crystals, 83 quadrupole couplings of various elements lay typically 10% from the measured ones, and within 25% four times in five, though small ones can be far off."}, "notes": ["The gradients are for atoms at rest. Vzz is the tensor's principal value of largest size.", "Spin–orbit coupling is left out, which can move the gradients at and beside Pt. In our tests it moved some heavy elements' by next to nothing, and Bi's in Bi₂Se₃ by over half."], "caution": "Some of these results are doubtful; see the notes after them.", "structure": {"cell": {"a": 4.217, "c": 4.192}, "sites": [["Y", "1a", 0, 0, 0], ["Rh", "2e", 0, 0.5, 0.5], ["Pt", "1c", 0.5, 0.5, 0], ["B", "1d", 0.5, 0.5, 0.5]], "relaxed_in": "r²SCAN", "starting_structure": "a calculated one from the Open Quantum Materials Database"}, "values": {"sites": {"Y": {"Vzz_1e21_V_per_m2": 0.71, "asymmetry": 0.0}, "Rh": {"Vzz_1e21_V_per_m2": 3.29, "asymmetry": 0.26}, "Pt": {"Vzz_1e21_V_per_m2": null}, "B": {"Vzz_1e21_V_per_m2": 0.0}}}, "ground_state": {"method": "r²SCAN", "program": "dft", "energy_above_hull_meV_per_atom": 0, "magnetic_order": "none"}, "notes_on_the_results": {"notes": ["In 10²¹ V/m², Vzz comes out as −17.2 (asymmetry 0.00) at Pt. That isn't given as a value, since this run lacks the harder PAW data that we use for that element.", "At B, Vzz is under 0.005 in size, and is counted as zero.", "At Y and Rh, a coarser mesh of k-points may change the gradient by up to a quarter, or by 0.04 × 10²¹ V/m² where it is small."]}, "run_times": {"this_property": ["r²SCAN single point with electric field gradients, 2 runs (5 atoms): 14 s (2,420 k-points) and 28 s (5,096 k-points) on 4 vCPUs (AMD EPYC)."]}}